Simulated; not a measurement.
{"formula": "KLiNpCl5", "space_group": "C2/c", "property": "band gap", "method": {"name": "HSE06, without phonons or spin–orbit coupling", "program": "dft", "known_error": "We have no test on such magnets, and in our tests on four magnetic dioxides of actinides HSE06 missed the measured gap by 0.3 eV on average."}, "notes": ["The least direct gap is taken within one spin.", "HSE06's band edges were sought on its k-mesh, at points where the ground state's bands lie at or near their edges, and where its own levels pointed to a narrower gap. So a place that symmetry doesn't fix is usually taken from those bands, and is only rough.", "Spin–orbit coupling, which is left out, splits a partly filled f shell, and may change this gap markedly.", "Coordinates of k are in the reciprocal axes of the conventional cell.", "The remaining notes are on the crystal's structure and ground state.", "A partly filled 5f shell has several states in r²SCAN, and a calculation can end in one that is up to 0.1 eV per atom above the lowest, with another gap and another ranking of the magnetic orders.", "The ground state's moments on neptunium are the spins alone, without the orbital moments that spin–orbit coupling brings. The real moments on neptunium, and their order, may be quite different, or they may vanish.", "r²SCAN puts the filled 5f levels of neptunium too high and the empty ones too low, so the real gap may be much wider than r²SCAN's, as it was by 1.5 to 2 eV in our tests of three dioxides.", "r²SCAN+rVV10 can choose the wrong magnetic order, or give one to a crystal that really has none."], "caution": "The crystal's structure or ground state is in some doubt; see the notes after the results.", "values": {"band_gap_eV": 3.65, "gap_type": "indirect, but nearly direct", "valence_top_at": "Γ", "conduction_bottom_at": "near k = (0.67, 0, −0.67)", "least_direct_gap_eV": 3.68, "least_direct_gap_at": "zone-boundary point k = (0, 1, 0)", "band_gap_with_spin_orbit_eV": null}, "structure": {"cell": {"a": 8.677, "b": 11.95, "c": 9.739, "beta": 112}, "sites": [["K", "4e", 0, 0.3626, 0.25], ["Li", "4e", 0, 0.6861, 0.25], ["Np", "4a", 0, 0, 0], ["Cl", "4e", 0, 0.1048, 0.25], ["Cl", "8f", 0.1289, 0.1998, 0.6285], ["Cl", "8f", 0.1794, 0.432, 0.9435]], "relaxed_in": "r²SCAN+rVV10", "starting_structure": "a calculated one from the Alexandria database"}, "ground_state": {"method": "r²SCAN+rVV10", "program": "dft", "energy_above_hull_meV_per_atom": 85, "band_gap_eV": 1.79, "band_gap_with_spin_orbit_eV": 1.63, "magnetic_order": "ferromagnetic", "kind_of_order_is_decided_in_this_method": false}, "notes_on_the_results": {"notes": ["Both edges belong to the majority spin.", "HSE06 with spin–orbit coupling isn't set up here for magnets. The change that the coupling makes in r²SCAN+rVV10 would leave a gap of 3.49 eV, but what it does to this partly filled shell there needn't hold in HSE06.", "The remaining notes are on the crystal's structure and ground state.", "The magnetic order is undecided, since the lowest states are too close to rank with confidence."]}, "run_times": {"this_property": ["HSE06 single point with band energies, 2 runs (16 atoms, 18 k-points, bands at 4 k-points, spin-polarised): 6.3 to 7.2 min each on 16 vCPUs (Intel Xeon).", "PBEsol+U single point, 2 runs (16 atoms, 9 k-points, spin-polarised): 20 s to 3.0 min each on 4 vCPUs (Intel Xeon).", "PBEsol+U search for the lowest filling of the orbitals (16 atoms, 9 k-points, spin-polarised, light settings): 3.0 min on 4 vCPUs (Intel Xeon).", "Together these used 4.0 vCPU-hours."]}}